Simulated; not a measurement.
{"reaction": "SiH2Cl2 + H2O → SiHCl2(OH) + H2", "what": "Exchange of H in dichlorosilane (DCS) with H2O, in the gas", "ligands": {"OH": "hydroxo"}, "about": "Each species is calculated as one uncharged molecule in vacuum, in its lowest form found, whatever its form in a real solid, liquid or vapour. Molecules are chosen to fill series, and some have never been made.", "series": ["Exchange of H in SiH2Z2 with H2O, in the gas", "Exchange of H in SiH2Cl2 with a co-reactant, in the gas"], "method": {"program": "The DFT code, in Gaussian basis sets, with all electrons and scalar relativity (X2C).", "structures": "Shapes, conformers and spins were searched with the learned potential OrbMol-v2. The lowest few of each spin were then relaxed in PBE0-D3(BJ), which also gave the harmonic vibrations. That used x2c-TZVPPall on C and H, and the energies' basis on other atoms.", "energies": "Single points on those structures, each with a search for lower electronic states, in x2c-TZVPPall (quadruple zeta from K on) with added diffuse functions, and with no counterpoise correction. Open shells are unrestricted, and so is a singlet where that lowers it. Each species has the spin that is lowest in ωB97M-V, which is the main method. ωB97M(2) is a double hybrid.", "CCSD(T)": "On restricted Hartree–Fock orbitals, in x2c-TZVPPall, plus MP2's change on going to x2c-QZVPPall with added diffuse functions. Hf to Hg instead have cc-pwCVTZ-PP and cc-pwCVQZ-PP, with core potentials. The valence is correlated, with any shells just under it, and the rest is frozen. It isn't extrapolated to a complete basis.", "thermal_terms": "An ideal gas at 1 bar, of rigid rotors with PBE0-D3(BJ)'s unscaled harmonic vibrations. The entropy of modes under about 100 cm⁻¹ is damped by Grimme's formula. Only one conformer counts, so entropies and free energies of floppy molecules are rough. All the methods share these terms, and the spin–orbit shift.", "charges_and_bond_orders": "Intrinsic charges and spin populations come from the DFT code's own form of intrinsic atomic orbitals, and bond orders are Wiberg–Mayer indices in similar orbitals.", "spin_orbit_coupling": "Only degenerate radicals' first-order lowering is counted, from their PBE0 orbitals, or for a free atom from the DFT code's built-in PBE atom."}, "check_against_measurements": "On 30 measured exchange enthalpies (nearly all the mean, per ligand, of replacing all of a centre's halides, methyls or hydrides with HF or water), ωB97M-V is off by a mean of 5 kJ/mol (11%), and passes the marks that were set beforehand. Its changes between like molecules are 19% off, and 58 of the 58 clear ones have the right sign. The other methods' mean errors are PBE0-D3(BJ) 15% on 32, r²SCAN-D4 10% on 32, ωB97M(2) 9.7%, CCSD(T) 7.6%. Cases that the two ωB97M functionals were probably fitted to don't count for those.", "check_of_the_search": "Of 139 random reactions that were searched again, with 2.5 times the effort and other random starts, 0 of 263 species and 2 of 32 saddles came out over 4 kJ/mol lower. The largest fall in a barrier was 41 kJ/mol (13%). The reaction enthalpies moved by a mean of 0.1 kJ/mol (0.04%). That leaves out 1 whose repeat hadn't ended.", "products_less_reactants": {"enthalpy_at_298_K_kJ_per_mol": {"ωB97M-V": -99.7, "PBE0-D3(BJ)": -92.0, "r²SCAN-D4": -105.2, "ωB97M(2)": -98.7, "CCSD(T)": -99.7}, "agreement": "The 5 values agree on its sign. They span 13 kJ/mol, or 13% of ωB97M-V's.", "its_parts_kJ_per_mol": {"ωB97M-V electronic energy": -88.1, "spin–orbit shift": 0.0, "PBE0-D3(BJ) zero-point energy": -13.9, "heating to 298 K": 2.3}, "PBE0-D3(BJ)_entropy_at_298_K_J_per_mol_K": -24, "ωB97M-V_Gibbs_energy_at_1_bar_kJ_per_mol": {"298 K": -93, "500 K": -88, "700 K": -86}, "D3(BJ)_dispersion's_part_of_PBE0's_value_kJ_per_mol": -2.4}, "barrier": {"path": "One step, in the reactant's spin, in which one molecule of the co-reactant binds to the centre, and passes a hydrogen to the leaving ligand's donor atom. No other mechanism was searched, and one may be faster. Any complex of the two reactants isn't calculated here. Where a Lewis acid meets a base such as NH3 or H2O, the barrier from their complex can be higher by 100 kJ/mol or more.", "search": "It's the lowest found in 16 tries with the learned potential OrbMol-v2, refined in PBE0-D3(BJ). It was followed downhill to both sides in PBE0-D3(BJ) too.", "check_against_measurements": "This kind of step is unchecked, as the check had no such case. A check on 9 measured activation energies (of β-hydride elimination from alkyls of B, Al and Ga, and of the decay of SiH4, Si2H6 and GeH4) missed its marks, as only 5 gave a saddle in PBE0. With ωB97M-V added for such saddles, 9 of the same cases give one, and ωB97M-V is off by a mean of 10 kJ/mol (6.3%), and most on Si2H6, whose saddle lies under its products. Its changes between like molecules are 83% off, and too few are clear for a verdict.", "from_the_separate_reactants_to_the_saddle_without_tunnelling": {"enthalpy_at_298_K_kJ_per_mol": {"ωB97M-V": 132.4, "PBE0-D3(BJ)": 123.8, "r²SCAN-D4": 117.6, "ωB97M(2)": 140.0, "CCSD(T)": 143.8}, "agreement": "The 5 values agree on its sign. They span 26 kJ/mol, or 20% of ωB97M-V's.", "its_parts_kJ_per_mol": {"ωB97M-V electronic energy": 139.9, "spin–orbit shift": 0.0, "PBE0-D3(BJ) zero-point energy": -2.0, "heating to 298 K": -5.4}, "PBE0-D3(BJ)_entropy_at_298_K_J_per_mol_K": -143, "ωB97M-V_Gibbs_energy_at_1_bar_kJ_per_mol": {"298 K": 175, "500 K": 204, "700 K": 234}, "D3(BJ)_dispersion's_part_of_PBE0's_value_kJ_per_mol": -6.8}, "saddle_in_PBE0-D3(BJ)": {"imaginary_wavenumber_cm⁻¹": 1313, "breaking": [{"bond": "O–H", "length_Å": 1.125, "order": 0.47}, {"bond": "Si–H", "length_Å": 1.7, "order": 0.46}], "forming": [{"bond": "H–H", "length_Å": 1.149, "order": 0.27}, {"bond": "Si–O", "length_Å": 1.808, "order": 0.5}], "moving_hydrogen's_intrinsic_charge_e": 0.35, "centre's_intrinsic_charge_e": 1.05, "atoms_Å": "Si 0.000 0.000 0.000; H 0.891 -1.166 0.094; H 1.240 1.032 0.535; Cl -1.088 0.548 1.657; Cl -1.554 -0.882 -1.133; O 0.295 1.233 -1.290; H 0.924 1.580 -0.425; H -0.443 1.710 -1.688"}}, "rates": {"method": "Transition-state theory for this one path, with no tunnelling or recrossing, for a free precursor molecule in 100 Pa of the co-reactant. It's capped where the step or its reverse would outrun the collisions of hard spheres 5 Å across. Where the two bind by over about 90 kJ/mol, most of the precursor can be held as their complex, and reacts more slowly than this. It's the forward rate alone, in the high-pressure limit, so a small molecule at a reactor's pressure can be far slower, and a surface far faster. The rates aren't checked against measurements, and an error of 10 kJ/mol changes one 8-fold at 300 °C. The methods share their entropies, whose error can be tenfold too, and isn't in the spread.", "200 °C": {"log10_of_the_rate_per_s": {"ωB97M-V": -12.1, "PBE0-D3(BJ)": -11.2, "r²SCAN-D4": -10.5, "ωB97M(2)": -13.0, "CCSD(T)": -13.4}, "spread_across_methods_in_powers_of_ten": 2.9, "in_ωB97M-V": {"set_by": "the saddle", "ΔH_kJ_per_mol": 132, "log10_of_the_prefactor_of_exp(−ΔH/RT)_per_s": 2.5}}, "300 °C": {"log10_of_the_rate_per_s": {"ωB97M-V": -9.5, "PBE0-D3(BJ)": -8.7, "r²SCAN-D4": -8.2, "ωB97M(2)": -10.2, "CCSD(T)": -10.6}, "spread_across_methods_in_powers_of_ten": 2.4, "in_ωB97M-V": {"set_by": "the saddle", "ΔH_kJ_per_mol": 133, "log10_of_the_prefactor_of_exp(−ΔH/RT)_per_s": 2.6}}, "400 °C": {"log10_of_the_rate_per_s": {"ωB97M-V": -7.7, "PBE0-D3(BJ)": -7.0, "r²SCAN-D4": -6.5, "ωB97M(2)": -8.3, "CCSD(T)": -8.6}, "spread_across_methods_in_powers_of_ten": 2.0, "in_ωB97M-V": {"set_by": "the saddle", "ΔH_kJ_per_mol": 133, "log10_of_the_prefactor_of_exp(−ΔH/RT)_per_s": 2.7}}}, "species": [{"species": "SiH2Cl2", "name": "dichlorosilane (DCS)", "formula": "H2Cl2Si", "spin": "singlet", "starts_relaxed": {"by the learned potential": 16, "by DFT, until clearly higher": 3}, "in_PBE0-D3(BJ)": {"bonds_to_the_centre": [{"ligand": "H", "count": 2, "distances_Å": {"Si–H": 1.474}, "bond_order": 0.9, "relaxed_force_constant_N_per_m": 296, "ligand's_intrinsic_charge_e": -0.12}, {"ligand": "Cl", "count": 2, "distances_Å": {"Si–Cl": 2.041}, "bond_order": 0.91, "relaxed_force_constant_N_per_m": 292, "ligand's_intrinsic_charge_e": -0.32}], "angles_degrees": {"Cl–Si–Cl": [110], "Cl–Si–H": [108, 109], "H–Si–H": [113]}, "centre's_charge_e": {"intrinsic": 0.88, "Bader": 2.83}, "dipole_moment_D": 1.18, "highest_filled_level_eV": -9.12, "orbital_gap_eV": 8.76, "zero_point_energy_kJ_per_mol": 53.5, "entropy_at_298_K_J_per_mol_K": 287, "strongest_harmonic_infrared_bands_[cm⁻¹,km/mol]": [[588, 163], [864, 216], [947, 95], [2267, 59], [2282, 73]], "atoms_Å": "Si 0.000 0.000 0.000; H 1.049 -0.837 -0.610; H 0.405 1.410 0.145; Cl -0.426 -0.746 1.852; Cl -1.660 -0.078 -1.185"}}, {"species": "H2O", "name": "water", "formula": "H2O", "smiles": "O", "spin": "singlet"}, {"species": "SiHCl2(OH)", "name": "dichloro(hydroxy)silane", "formula": "H2Cl2OSi", "spin": "singlet", "starts_relaxed": {"by the learned potential": 24, "by DFT, until clearly higher": 3}, "in_PBE0-D3(BJ)": {"bonds_to_the_centre": [{"ligand": "H", "count": 1, "distances_Å": {"Si–H": 1.465}, "bond_order": 0.88, "relaxed_force_constant_N_per_m": 309, "ligand's_intrinsic_charge_e": -0.13}, {"ligand": "Cl", "count": 2, "distances_Å": {"Si–Cl": 2.042}, "bond_order": 0.89, "relaxed_force_constant_N_per_m": 286, "ligand's_intrinsic_charge_e": -0.33}, {"ligand": "OH", "count": 1, "distances_Å": {"Si–O": 1.621}, "bond_order": 0.82, "relaxed_force_constant_N_per_m": 512, "ligand's_intrinsic_charge_e": -0.43}], "angles_degrees": {"Cl–Si–Cl": [107], "Cl–Si–H": [110], "Cl–Si–O": [111], "H–Si–O": [107]}, "centre's_charge_e": {"intrinsic": 1.22, "Bader": 2.99}, "dipole_moment_D": 0.99, "highest_filled_level_eV": -9.24, "orbital_gap_eV": 8.83, "zero_point_energy_kJ_per_mol": 69.9, "entropy_at_298_K_J_per_mol_K": 321, "strongest_harmonic_infrared_bands_[cm⁻¹,km/mol]": [[292, 94], [583, 185], [802, 134], [866, 284], [3929, 121]], "atoms_Å": "Si 0.000 0.000 0.000; H 0.139 -0.812 -1.212; Cl 0.026 1.982 -0.489; Cl -1.796 -0.387 0.891; O 1.235 -0.379 0.979; H 1.312 0.056 1.828"}}, {"species": "H2", "name": "hydrogen", "formula": "H2", "smiles": "[H][H]", "spin": "singlet"}], "run_times": ["search over shapes, conformers and spins, with the learned potential OrbMol-v2, 4 runs (2 to 6 atoms): 10 to 28 s each on 4 vCPUs (AMD EPYC).", "PBE0-D3(BJ) relaxations and vibrations, in the DFT code, 4 runs (2 to 6 atoms): 3 to 59 s each on 4 vCPUs (AMD EPYC).", "single points in four functionals, with PBE0's charges and bond orders, in the DFT code, 5 runs (2 to 8 atoms): 10 to 27 s each on 4 vCPUs (AMD EPYC).", "CCSD(T) in a triple-zeta basis, and MP2 in a quadruple-zeta one, in the DFT code, 3 runs (5 to 8 atoms): 6 to 15 s each on 8 vCPUs (AMD EPYC).", "CCSD(T) in a triple-zeta basis, and MP2 in a quadruple-zeta one, in the DFT code, 2 runs (2 to 3 atoms): 3 s each on 4 vCPUs (AMD EPYC).", "search for the saddle point, with the learned potential OrbMol-v2 (8 atoms): 90 s on 4 vCPUs (AMD EPYC).", "PBE0-D3(BJ) saddle search and vibrations, in the DFT code (8 atoms): 93 s on 4 vCPUs (AMD EPYC)."]}